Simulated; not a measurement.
{"formula": "TiO2", "space_group": "C2/m", "property": "point defect", "of": {"defect": "O vacancy", "site": ["O", "4i", 0.133, 0, 0.5036]}, "method": {"name": "DD-RSH-CAM supercell at one k-point, with the atoms held where r²SCAN left them after a search in PBEsol, and corrected for its size", "program": "Our DFT code for the hybrid's energies, with VASP 6.6.1 for the search and the defect's orbitals, our DFT code for the band gap and the permittivities, and pydefect 0.10.1 for the correction", "known_error": "Seven anion vacancies' levels were 0.2 eV from measured ones on average. Those checks against measurement, and any on this hybrid's levels in the notes, took its energies from VASP, and weren't repeated with our DFT code's, which are used here."}, "notes": ["The remaining notes are on the crystal's structure and ground state.", "In a wide-gap oxide of Ti, V, Nb, Ta, Mo or W, the gap in r²SCAN is typically 0 to 15% below the measured edge of absorption, by our tests."], "caution": "Some of these results are doubtful; see the notes after them.", "structure": {"cell": {"a": 12.187, "b": 3.733, "c": 6.561, "beta": 107.01}, "sites": [["Ti", "4i", 0.1007, 0, 0.2097], ["Ti", "4i", 0.1944, 0, 0.7827], ["O", "4i", 0.0583, 0, 0.8705], ["O", "4i", 0.133, 0, 0.5036], ["O", "4i", 0.264, 0, 0.1531], ["O", "4i", 0.3615, 0, 0.7942]], "relaxed_in": "r²SCAN", "starting_structure": "a calculated one from the Materials Project"}, "values": {"host_band_gap_eV": 5.48, "stable_charges": [2, 1, 0], "further_charges_may_be_stable": true, "transition_levels": [{"charges": "+2/+1", "above_valence_band_eV": 4.31, "below_conduction_band_eV": 1.16}, {"charges": "+1/0", "above_valence_band_eV": null, "below_conduction_band_eV": null}]}, "ground_state": {"method": "r²SCAN", "program": "our DFT code", "energy_above_hull_meV_per_atom": 0, "magnetic_order": "none"}, "notes_on_the_results": {"notes": ["Charges from +2 to 0 were calculated, in a supercell of 96 atoms whose images lie 9.9 Å apart. There, at one mean-value k-point, away from Γ, VASP relaxed seven defect structures with PBEsol, and then, with r²SCAN, the best at each charge that the defect held. A relaxation stops, often at its first step in the second functional, once it is predicted to gain under 4 meV more in the first or 8 meV in the second, and that gain is counted. One that runs out of steps may have up to 50 meV left. The size correction (after Kumagai and Oba) uses a static permittivity of 26 to 32 by axis. Of three sites it is on the one that is lowest at a charge of +2, by 0.24 and 0.98 eV in PBEsol. Its other charges were started only there, and on another site its levels may differ. Of the four sites that O has, only three were calculated.", "VASP then ran DD-RSH-CAM on two of the defect's structures and on the perfect cell, with the atoms held. Those are the states that were stable in r²SCAN or might become so, and the hybrid hasn't tested any other charge. The valence-band top is the perfect cell's highest level, moved by r²SCAN's step from its k-point to the true top, and the gap of 5.5 eV is DD-RSH-CAM's by our DFT code. DD-RSH-CAM's share of exact exchange falls from 100% at short range to 18% at long range, which is the inverse of the crystal's electronic permittivity, and is half way between at 0.3 Å. Where a band edge is made of d levels whose shell isn't full, DD-RSH-CAM's gap can be far too wide: by 1 to 3 eV in the monoxides from MnO to NiO (Liu et al., 2020, J. Phys.: Condens. Matter 32, 015502). In our tests it is 0.7 eV too wide in TiO₂, whose shell is empty, and in LiCoO₂, whose cobalt has no moment, it is 6.5 eV where HSE06 gives 4.2. Our DFT code then ran each of VASP's DD-RSH-CAM supercells again, with its own PAW files, starting from VASP's spins, and sought no other spin. The hybrid's energies and forces, the potentials for its size corrections and the perfect cell's levels are all our DFT code's. VASP's runs give only the shapes and heights of the defect's orbitals, which decide whether a state counts, and the atoms' shares of the spin.", "As the Fermi level rises through the gap, the defect's charge goes from +2 to +1, then 0. (+2/+1) lies 4.31 eV above the valence-band top and 1.16 eV below the conduction-band bottom. (+1/0) isn't settled: at a charge of 0, a further electron may well be held like the one before it, but this method can't show by how much. It isn't known whether the defect can turn negative.", "Counting from the valence-band top, the study from r²SCAN's energies, in HSE06's gap of 4.4 eV, has (+2/+1) at 3.97 eV; (+1/0) not settled. That puts (+2/+1) 0.41 eV below HSE06's conduction-band bottom. That study's energy at a charge of +1 isn't plain r²SCAN's, whose self-interaction tends to spread a carrier. The trapped electron's energy is taken from its orbital, as calculated in the same structure without that carrier.", "At a charge of +2, its 2 nearest Ti (at first 1.76 to 1.85 Å away) move about 0.4 Å outwards. At a charge of +1, with one unpaired electron and 91% of the atoms' spin on one Ti, its 2 nearest Ti (at first 1.76 to 1.85 Å away) move about 0.4 Å outwards.", "At a charge of +2, DD-RSH-CAM leaves a force of 1.2 eV/Å, net of any in the perfect cell, on an atom, so that state might gain up to some tenths of an eV by relaxing. With self-interaction taken out, the study in r²SCAN traps an electron 0.41 eV from the conduction-band bottom, at a charge of +1. Methods can differ by half an eV or more on such a carrier, even on one structure.", "Another form of this crystal is 2 meV per atom lower, so this one may be unstable to a distortion that this supercell can't hold."]}, "run_times": {"this_property": ["Our DFT code, r²SCAN DFPT permittivity and Born charges with their ground state (12 atoms, 72 k-points, further k-points of its own for the field's response): 15 s on 16 vCPUs (Intel Xeon).", "Our DFT code, RPA@r²SCAN dielectric matrix at one q-point with its ground state (12 atoms, 6 k-points, 1,281 empty bands, 150 eV screening cutoff): 19 s on 16 vCPUs (AMD EPYC).", "Our DFT code, DD-RSH-CAM single point (12 atoms, 36 k-points): 31 s on 16 vCPUs (AMD EPYC).", "Our DFT code, DD-RSH-CAM's screened stand-in single point with band energies (12 atoms, 36 k-points, bands at 6 k-points): 70 s on 16 vCPUs (AMD EPYC).", "Our DFT code, r²SCAN single point (12 atoms, 72 k-points): 7 s on 4 vCPUs (AMD EPYC).", "Our DFT code, HSE06 single point with band energies (12 atoms, 36 k-points, bands at 6 k-points): 52 s on 16 vCPUs (AMD EPYC).", "Our DFT code, r²SCAN single point with band energies (12 atoms, 135 k-points, bands at 4 k-points): 7 s on 4 vCPUs (AMD EPYC).", "Our DFT code, r²SCAN DFPT Γ-point phonons, permittivity and Born charges with their ground state (12 atoms, 72 k-points, further k-points of its own for the field's response): 17 s on 16 vCPUs (AMD EPYC).", "pydefect, finite-size charge corrections, 13 runs: 2 to 4 s each on 4 vCPUs, summing to 32 s.", "Our DFT code, DD-RSH-CAM single point of a supercell, 3 runs (1 k-point): from 15 min (95 atoms) to 30 min (95 atoms, spin-polarised) on 4 vCPUs (Intel Xeon), summing to 67 min.", "Its runs, timed or not, include those on the perfect crystal, and the semilocal search for the defect's structures."]}}